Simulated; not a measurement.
{"series": "Films of ReBe2 (space group P6_3/mmc) with diffuse faces", "what_changes": "the face and the current's direction", "about": "These values are gathered from the members' own records, and the series may have further members that aren't given here. A pair of members is compared in the methods that have both. The methods disagree on it if two put it in opposite orders, each by more than any stated margin, and it's otherwise too close to tell if one is within that margin. Signs are counted likewise. A percentage is null where the mean size is within the margin. Agreement between methods doesn't show that they're right.", "quantities": [{"quantity": "the resistivity at 10 nm and 295 K, in µΩ cm", "methods_and_checks": ["Plane-wave PAW DFT, on perfect crystals, each at its functional's own 0 K lattice. Each film or square line is a flawless single crystal at 295 K, with the bulk's bands, and with walls that are assumed to scatter every electron diffusely. Grain boundaries, liners, surface states and confinement are left out, so the narrowest widths only show that model's limit. It's solved in the relaxation-time approximation, in which each state takes the transport time of the nearest patch of the Fermi surface in the bulk's full Boltzmann solution for scattering by phonons. A mean is over 192 evenly spread orientations, as for long grains in series. This model passed its lab check on elemental metals' films. With diffuse faces the main method differed from 16 measured rises in resistivity of thin single-crystal films, of 6 elemental metals and nearly all from one laboratory, by 39% on average (12 too low), where our limit for passing is 50%, and gave about half of the one magnet's. It differed from 12 less certain values by a factor of 1.5 on average. An earlier study of this model missed a stricter limit on more films. Lines are unchecked. No compound has a firm check. The indices count a conventional cell whose a, b and c are 4.36, 4.36 and 7.11 Å."], "members": [{"member": "(0001), with the current along [11-20]", "r²SCAN": 21.6, "PBEsol": 21.3, "RPBE": 23.8, "r²SCAN with spin–orbit coupling": 23.6}, {"member": "(0001), with the current at right angles to [11-20]", "r²SCAN": 21.6, "PBEsol": 21.3, "RPBE": 23.8, "r²SCAN with spin–orbit coupling": 23.6}, {"member": "(10-10), with the current along [-12-10]", "r²SCAN": 22.5, "PBEsol": 22.0, "RPBE": 24.6, "r²SCAN with spin–orbit coupling": 24.4}, {"member": "(10-10), with the current at right angles to [-12-10]", "r²SCAN": 14.4, "PBEsol": 14.2, "RPBE": 16.0, "r²SCAN with spin–orbit coupling": 16.5}, {"member": "(11-20), with the current along [0001]", "r²SCAN": 14.4, "PBEsol": 14.1, "RPBE": 16.0, "r²SCAN with spin–orbit coupling": 16.5}, {"member": "(11-20), with the current at right angles to [0001]", "r²SCAN": 22.5, "PBEsol": 22.1, "RPBE": 24.6, "r²SCAN with spin–orbit coupling": 24.4}, {"member": "(10-11), with the current along [-12-10]", "r²SCAN": 22.6, "PBEsol": 22.2, "RPBE": 24.7, "r²SCAN with spin–orbit coupling": 24.6}, {"member": "(10-11), with the current at right angles to [-12-10]", "r²SCAN": 16.9, "PBEsol": 16.5, "RPBE": 18.6, "r²SCAN with spin–orbit coupling": 18.6}], "agreement": {"margin": 0.2, "all methods": {"on_each_member's_sign": {"agree": 8, "disagree": 0}, "on_each_pair's_order": {"agree": 23, "disagree": 0, "too_close_to_tell": 5}}, "PBEsol against r²SCAN": {"on_each_member's_sign": {"agree": 8, "disagree": 0}, "on_each_pair's_order": {"agree": 23, "disagree": 0, "too_close_to_tell": 5}, "mean_difference": -0.35, "mean_absolute_difference_as_percent_of_the_mean_size": 1.8, "mean_absolute_difference_in_changes_between_members_as_percent_of_their_mean_size": 2.6}, "RPBE against r²SCAN": {"on_each_member's_sign": {"agree": 8, "disagree": 0}, "on_each_pair's_order": {"agree": 23, "disagree": 0, "too_close_to_tell": 5}, "mean_difference": 1.95, "mean_absolute_difference_as_percent_of_the_mean_size": 10.0, "mean_absolute_difference_in_changes_between_members_as_percent_of_their_mean_size": 7.3}, "r²SCAN with spin–orbit coupling against r²SCAN": {"on_each_member's_sign": {"agree": 8, "disagree": 0}, "on_each_pair's_order": {"agree": 23, "disagree": 0, "too_close_to_tell": 5}, "mean_difference": 1.96, "mean_absolute_difference_as_percent_of_the_mean_size": 10.0, "mean_absolute_difference_in_changes_between_members_as_percent_of_their_mean_size": 3.6}}}]}